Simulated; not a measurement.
{"formula": "Rb2NaRhH6", "space_group": "P-3m1", "property": "Bader charges", "method": {"name": "r²SCAN, with Bader's analysis of the density", "program": "our DFT code", "known_error": "In our tests on over 100 crystals, our DFT code's and VASP's mean charges of an element differed by 0.01 e in the median, and by about 0.3 e at most, in perchlorates, where our DFT code's match a calculation with all the electrons."}, "notes": ["A Bader charge is not an oxidation state: in a salt it's usually smaller, and in an alloy it also counts how the atoms share the space.", "Our own script averages the atoms' charges, and gives any maximum of the density on a bond between two like atoms of a non-metal or metalloid to those atoms.", "The remaining notes are on the crystal's structure and ground state.", "The gap in r²SCAN is typically 20 to 30% too narrow, by our tests."], "values": {"mean_charges_e": {"Rb": 0.82, "Na": 0.82, "Rh": 0.13, "H": -0.43}, "mean_basin_volumes_Å3": {"Rb": 30.2, "Na": 10.8, "Rh": 18.0, "H": 12.8}}, "structure": {"cell": {"a": 6.067, "c": 5.594}, "sites": [["Rb", "2d", "1/3", "2/3", 0.3229], ["Na", "1a", 0, 0, 0], ["Rh", "1b", 0, 0, 0.5], ["H", "6i", 0.1309, 0.8691, 0.6708]], "relaxed_in": "r²SCAN", "starting_structure": "a calculated one from the Alexandria database"}, "ground_state": {"method": "r²SCAN", "program": "our DFT code", "energy_above_hull_meV_per_atom": 0, "magnetic_order": "none"}, "notes_on_the_results": {"notes": ["The basins leave out 7% of the cell, where the density is under 0.001 electrons per bohr³."]}, "run_times": {"this_property": ["Our DFT code, r²SCAN single point with Bader charges (10 atoms, 252 k-points): 14 s on 4 vCPUs (Intel Xeon)."]}}